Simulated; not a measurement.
{"formula": "C15H18O5S2", "space_group": "Cc", "property": "band gap", "method": {"name": "HSE06, without phonons or spin–orbit coupling, but for the values that name the coupling", "program": "dft", "known_error": "In our tests on crystals of molecules or rare-gas atoms, HSE06's gap was 2 to 4.6 eV narrower than our G₀W₀'s and 3.8 narrower than one measured band gap, though 0.3 above one edge of absorption."}, "notes": ["Coordinates of k are in the reciprocal axes of the conventional cell."], "values": {"band_gap_eV": 4.88, "gap_type": "direct", "valence_top_at": "zone-boundary point k = (0, 1, 0)", "conduction_bottom_at": "zone-boundary point k = (0, 1, 0)", "least_direct_gap_eV": 4.88, "band_gap_with_spin_orbit_eV": 4.88}, "structure": {"cell": {"a": 8.555, "b": 26.964, "c": 7.026, "beta": 115.83}, "sites": [["C", "4a", 0, 0.0437, 0], ["C", "4a", 0.0043, 0.3712, 0.1304], ["C", "4a", 0.0797, 0.2996, 0.3622], ["C", "4a", 0.1027, 0.4217, 0.1837], ["C", "4a", 0.1158, 0.4172, 0.5222], ["C", "4a", 0.1318, 0.3299, 0.2509], ["C", "4a", 0.2144, 0.4179, 0.417], ["C", "4a", 0.2717, 0.3189, 1.0098], ["C", "4a", 0.3038, 0.3261, 0.241], ["C", "4a", 0.3708, 0.1247, 0.7238], ["C", "4a", 0.4038, 0.4079, 0.4914], ["C", "4a", 0.4117, 0.2819, 0.3708], ["C", "4a", 0.4224, 0.3727, 0.3284], ["C", "4a", 0.427, 0.0794, 0.875], ["C", "4a", 0.4828, 0.3821, 0.7075], ["H", "4a", 0.0362, 0.2182, 0.8634], ["H", "4a", 0.1166, 0.1286, 0.2474], ["H", "4a", 0.1377, 0.0505, 0.0508], ["H", "4a", 0.1469, 0.2682, 0.4595], ["H", "4a", 0.1616, 0.4127, 0.6906], ["H", "4a", 0.1627, 0.4332, 0.0824], ["H", "4a", 0.1926, 0.2861, 0.9438], ["H", "4a", 0.2045, 0.3505, 0.911], ["H", "4a", 0.2371, 0.1206, 0.6063], ["H", "4a", 0.3446, 0.2473, 0.3015], ["H", "4a", 0.3362, 0.0692, 0.9382], ["H", "4a", 0.3964, 0.3142, 1.005], ["H", "4a", 0.4089, 0.3493, 0.7087], ["H", "4a", 0.4343, 0.2833, 0.5359], ["H", "4a", 0.442, 0.1362, 0.4603], ["H", "4a", 0.4482, 0.4744, 0.3457], ["H", "4a", 0.4847, 0.4078, 0.8288], ["H", "4a", 0.487, 0.4815, 0.6136], ["O", "4a", 0.0112, 0.4877, 0.7711], ["O", "4a", 0.0352, 0.1201, 0.7718], ["O", "4a", 0.2432, 0.2149, 0.711], ["O", "4a", 0.2803, 0.0356, 0.4864], ["O", "4a", 0.3934, 0.176, 0.0641], ["S", "4a", 0.3808, 0.183, 0.8538], ["S", "4a", 0.4373, 0.0351, 0.6815]], "relaxed_in": "r²SCAN+rVV10", "starting_structure": "a measured one from the Crystallography Open Database"}, "ground_state": {"method": "r²SCAN+rVV10", "program": "dft", "energy_above_hull_meV_per_atom": 232, "band_gap_eV": 3.78, "magnetic_order": "none"}, "notes_on_the_results": {"notes": ["Spin–orbit coupling doesn't change the gap in r²SCAN on this structure, and so is taken not to change HSE06's.", "The remaining notes are on the crystal's structure and ground state.", "Its volume ends 5% smaller than in the measured structure from which it began. The calculation leaves out thermal and zero-point expansion."]}, "run_times": {"this_property": ["HSE06 single point with band energies (80 atoms, 9 k-points, bands at 5 k-points): 77 s on 32 vCPUs (Intel Xeon).", "r²SCAN single point, 2 runs (80 atoms): 24 s (15 k-points) and 57 s (60 k-points) on 16 vCPUs (Intel Xeon).", "r²SCAN single point with band energies, 3 runs (80 atoms, 15 k-points): from 26 s (bands at 10 k-points) to 55 s (bands at 62 k-points) on 16 vCPUs (Intel Xeon), summing to 2.0 min.", "r²SCAN+SOC single point with band energies (80 atoms, 15 k-points, with a search for the band edges over many further k-points): 4.6 min on 16 vCPUs (Intel Xeon).", "Together these used 2.8 vCPU-hours.", "Of these, the runs added for a study of the band edges with spin–orbit coupling (methods run: r²SCAN, r²SCAN+SOC) used 2.1 vCPU-hours.", "A calculation may also rest on runs that weren't added for it."]}}